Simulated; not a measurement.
{"formula": "Al4C3", "space_group": "R-3m", "property": "point defect", "of": {"defect": "Mg on Al's site", "site": ["Al", "6c", 0, 0, 0.2935]}, "method": {"name": "r²SCAN supercell at one k-point, searched from several starting structures in PBEsol, corrected for its size, and set against HSE06's band edges", "program": "VASP 6.6.1, with our DFT code for the band edges and the permittivity, and pydefect 0.10.1 for the correction", "known_error": "Twenty-four acceptors' levels were 0.26 eV from measured ones on average, and mostly too deep; formation energies were 0.5 eV off for Schottky and Frenkel pairs, nearly all in halides, and a like calculation of neutral oxygen vacancies was 0.8 eV off."}, "notes": ["Aligned by the mean electrostatic potential, HSE06's valence-band top lies 0.50 eV below r²SCAN's, and its conduction-band bottom 0.04 eV below r²SCAN's, whose gap is 1.70 eV with the supercell's settings. Unless it is said below, a deep level stays put while those edges move, so its depth changes by that edge's shift.", "Only the nearest neighbours are listed, so longer bonds may be left out.", "The remaining notes are on the crystal's structure and ground state.", "The gap in r²SCAN is typically 20 to 30% too narrow, by our tests."], "structure": {"cell": {"a": 3.337, "c": 24.948}, "sites": [["Al", "6c", 0, 0, 0.1301], ["Al", "6c", 0, 0, 0.2935], ["C", "3a", 0, 0, 0], ["C", "6c", 0, 0, 0.2168]], "relaxed_in": "r²SCAN", "starting_structure": "a measured one from the Crystallography Open Database"}, "values": {"host_band_gap_eV": 2.16, "stable_charges": [0, -1], "transition_levels": [{"charges": "0/-1", "above_valence_band_eV": 0.09, "below_conduction_band_eV": 2.07, "kind": "shallow acceptor"}], "formation_energy_with_fermi_level_at_valence_band_top_eV": {"0": 1.31, "-1": 1.41}, "formation_energy_with_fermi_level_in_mid_gap_eV": 0.33, "growth_for_these_energies": {"favours_the_defect": "most", "chemical_potentials_from_elements_at_0_K_eV": {"Mg": -0.18, "Al": -0.39}, "in_equilibrium_with": ["elemental C", "solid MgAl₂C₂ from the Materials Project"]}}, "ground_state": {"method": "r²SCAN", "program": "our DFT code", "energy_above_hull_meV_per_atom": 0, "magnetic_order": "none"}, "notes_on_the_results": {"notes": ["Charges from +1 to −1 were calculated, in a supercell of 63 atoms whose images lie 9.8 Å apart. There, at one k-point, VASP relaxed seven defect structures with PBEsol, and then, with r²SCAN, the best at each charge that the defect held. A relaxation stops, often at its first step in the second functional, once it is predicted to gain under 4 meV more in the first or 8 meV in the second, and that gain is counted. One that runs out of steps may have up to 50 meV left. The size correction (after Kumagai and Oba) uses a static permittivity of 15.3 to 17.1 by axis. Of two sites it is on the one that is lowest at a charge of −1, by 1.64 eV in PBEsol. Its other charges were started only there, and on another site its levels may differ.", "The level (0/−1) is shallow: no deeper state of its hole was found by a search that began in PBEsol, and a hydrogen-like model with a calculated band mass of 1.7 free-electron masses binds it by roughly 0.092 eV.", "At a charge of −1, it has 4 C at 2.02 to 2.28 Å, where Al had 4 C at 1.91 to 2.17 Å.", "With the Fermi level less than 0.75 eV below the conduction-band bottom its energy is below zero, so it would form until it had pushed the Fermi level back."]}, "run_times": {"this_property": ["Our DFT code, r²SCAN single point (7 atoms, 121 k-points): 3 s on 4 vCPUs (AMD EPYC).", "Our DFT code, HSE06 single point with band energies (7 atoms, 121 k-points, bands at 3 k-points): 17 s on 16 vCPUs (AMD EPYC).", "Our DFT code, r²SCAN single point with band energies (7 atoms, 432 k-points, bands at 4 k-points): 2 s on 4 vCPUs (AMD EPYC).", "Our DFT code, r²SCAN DFPT Γ-point phonons, permittivity and Born charges with their ground state (7 atoms, 256 k-points, 256-point k-mesh for the field's response in a reduced basis): 94 s on 16 vCPUs (Intel Xeon).", "pydefect, finite-size charge corrections, 8 runs: 2 to 3 s each on 4 vCPUs, summing to 17 s.", "Its runs, timed or not, include those on the perfect crystal, and any on an element, but not those behind its hull of competing phases."]}}